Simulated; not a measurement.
{"series": "Wet etching by H₂O₂, keeping its O–O bond, with 3 further water molecules: Si–OSiH₃, with OSiH₃ or CH₃ on the centre", "what_changes": "the number of CH₃ groups on the centre", "about": "These values are gathered from the members' own records, and the series may have further members that aren't given here. A pair of members is compared in the methods that have both. The methods disagree on it if two put it in opposite orders, each by more than any stated margin, and it's otherwise too close to tell if one is within that margin. Signs are counted likewise. A percentage is null where the mean size is within the margin. Agreement between methods doesn't show that they're right.", "quantities": [{"quantity": "the free-energy barrier at 25 °C, in kJ/mol, as the largest rise from the separate reactants, their complex or an intermediate", "methods_and_checks": ["Each cluster is a free molecule, whose name gives the bond that breaks after a dash, or as atoms 1 and 2 of its SMILES, and one step's rate isn't a film's etch rate. The functionals' values are def2-TZVPD single points by PySCF 2.15.1, in SMD water unless another continuum is named, on B3LYP-D4's structures, which a learned potential proposed, and with B3LYP-D4's vibrations. Any CCSD(T) is Psi4 1.11's DLPNO, with MP2's correction to the basis limit and ωB97M-V's solvation. The separate reactants are the cluster alone, and the etchant with its waters, each at 1 mol/L but for water, which is pure. Every method's barrier is along the path whose top is the lowest found by ωB97M-V, though it may start from a minimum beside that path, and every method's highest free energy is on that same path, which needn't be the lowest by the other methods. These calculations missed their check against measurements. ωB97M-V's barriers are 13 kJ/mol (17%) off on average for molecules in water, and order 49 of 53 clearly different pairs rightly, but its differences are about as far off as the measured ones are large. Against films' etch rates it's 27 kJ/mol (30%) off for Si, Ge and their compounds, and 44 (54%) too low for metals' oxides. It orders only 24 of 35 clear pairs of films rightly, and wrongly makes nitride faster than silica in dilute HF, and Ge slower than Si in H₂O₂."], "members": [{"member": "Si(OSiH₃)₂(CH₃)–OSiH₃", "note": "Associative.", "ωB97M-V": 110.8, "PBE0-D3(BJ)": 107.7, "r²SCAN-D4": 96.6, "LC-ωPBE-D3(BJ)": 112.7, "ωB97M-V in C-PCM": 116.2}, {"member": "Si(CH₃)₃–OSiH₃", "note": "Associative.", "ωB97M-V": 136.5, "PBE0-D3(BJ)": 136.7, "r²SCAN-D4": 122.9, "LC-ωPBE-D3(BJ)": 140.3, "ωB97M-V in C-PCM": 149.2}], "agreement": {"margin": 4.0, "all methods": {"on_each_member's_sign": {"agree": 2, "disagree": 0}, "on_each_pair's_order": {"agree": 1, "disagree": 0}}, "PBE0-D3(BJ) against ωB97M-V": {"on_each_member's_sign": {"agree": 2, "disagree": 0}, "on_each_pair's_order": {"agree": 1, "disagree": 0}, "mean_difference": -1.45, "mean_absolute_difference_as_percent_of_the_mean_size": 1.3, "mean_absolute_difference_in_changes_between_members_as_percent_of_their_mean_size": 12.8}, "r²SCAN-D4 against ωB97M-V": {"on_each_member's_sign": {"agree": 2, "disagree": 0}, "on_each_pair's_order": {"agree": 1, "disagree": 0}, "mean_difference": -13.9, "mean_absolute_difference_as_percent_of_the_mean_size": 11.2, "mean_absolute_difference_in_changes_between_members_as_percent_of_their_mean_size": 2.3}, "LC-ωPBE-D3(BJ) against ωB97M-V": {"on_each_member's_sign": {"agree": 2, "disagree": 0}, "on_each_pair's_order": {"agree": 1, "disagree": 0}, "mean_difference": 2.85, "mean_absolute_difference_as_percent_of_the_mean_size": 2.3, "mean_absolute_difference_in_changes_between_members_as_percent_of_their_mean_size": 7.4}, "ωB97M-V in C-PCM against ωB97M-V": {"on_each_member's_sign": {"agree": 2, "disagree": 0}, "on_each_pair's_order": {"agree": 1, "disagree": 0}, "mean_difference": 9.05, "mean_absolute_difference_as_percent_of_the_mean_size": 7.3, "mean_absolute_difference_in_changes_between_members_as_percent_of_their_mean_size": 28.4}}}, {"quantity": "the path's highest free energy above the separate reactants at 25 °C, in kJ/mol", "methods_and_checks": ["Each cluster is a free molecule, whose name gives the bond that breaks after a dash, or as atoms 1 and 2 of its SMILES, and one step's rate isn't a film's etch rate. The functionals' values are def2-TZVPD single points by PySCF 2.15.1, in SMD water unless another continuum is named, on B3LYP-D4's structures, which a learned potential proposed, and with B3LYP-D4's vibrations. Any CCSD(T) is Psi4 1.11's DLPNO, with MP2's correction to the basis limit and ωB97M-V's solvation. The separate reactants are the cluster alone, and the etchant with its waters, each at 1 mol/L but for water, which is pure. Every method's barrier is along the path whose top is the lowest found by ωB97M-V, though it may start from a minimum beside that path, and every method's highest free energy is on that same path, which needn't be the lowest by the other methods. These calculations missed their check against measurements. ωB97M-V's barriers are 13 kJ/mol (17%) off on average for molecules in water, and order 49 of 53 clearly different pairs rightly, but its differences are about as far off as the measured ones are large. Against films' etch rates it's 27 kJ/mol (30%) off for Si, Ge and their compounds, and 44 (54%) too low for metals' oxides. It orders only 24 of 35 clear pairs of films rightly, and wrongly makes nitride faster than silica in dilute HF, and Ge slower than Si in H₂O₂."], "members": [{"member": "Si(OSiH₃)₂(CH₃)–OSiH₃", "ωB97M-V": 110.8, "PBE0-D3(BJ)": 107.7, "r²SCAN-D4": 96.6, "LC-ωPBE-D3(BJ)": 112.7, "ωB97M-V in C-PCM": 116.2}, {"member": "Si(CH₃)₃–OSiH₃", "ωB97M-V": 136.5, "PBE0-D3(BJ)": 136.7, "r²SCAN-D4": 122.9, "LC-ωPBE-D3(BJ)": 140.3, "ωB97M-V in C-PCM": 149.2}], "agreement": {"margin": 4.0, "all methods": {"on_each_member's_sign": {"agree": 2, "disagree": 0}, "on_each_pair's_order": {"agree": 1, "disagree": 0}}, "PBE0-D3(BJ) against ωB97M-V": {"on_each_member's_sign": {"agree": 2, "disagree": 0}, "on_each_pair's_order": {"agree": 1, "disagree": 0}, "mean_difference": -1.45, "mean_absolute_difference_as_percent_of_the_mean_size": 1.3, "mean_absolute_difference_in_changes_between_members_as_percent_of_their_mean_size": 12.8}, "r²SCAN-D4 against ωB97M-V": {"on_each_member's_sign": {"agree": 2, "disagree": 0}, "on_each_pair's_order": {"agree": 1, "disagree": 0}, "mean_difference": -13.9, "mean_absolute_difference_as_percent_of_the_mean_size": 11.2, "mean_absolute_difference_in_changes_between_members_as_percent_of_their_mean_size": 2.3}, "LC-ωPBE-D3(BJ) against ωB97M-V": {"on_each_member's_sign": {"agree": 2, "disagree": 0}, "on_each_pair's_order": {"agree": 1, "disagree": 0}, "mean_difference": 2.85, "mean_absolute_difference_as_percent_of_the_mean_size": 2.3, "mean_absolute_difference_in_changes_between_members_as_percent_of_their_mean_size": 7.4}, "ωB97M-V in C-PCM against ωB97M-V": {"on_each_member's_sign": {"agree": 2, "disagree": 0}, "on_each_pair's_order": {"agree": 1, "disagree": 0}, "mean_difference": 9.05, "mean_absolute_difference_as_percent_of_the_mean_size": 7.3, "mean_absolute_difference_in_changes_between_members_as_percent_of_their_mean_size": 28.4}}}, {"quantity": "the free energy of the whole reaction with the neutral reagent, between separate molecules with no explicit water at 25 °C, in kJ/mol", "methods_and_checks": ["Each cluster is a free molecule, whose name gives the bond that breaks after a dash, or as atoms 1 and 2 of its SMILES, and one step's rate isn't a film's etch rate. The functionals' values are def2-TZVPD single points by PySCF 2.15.1, in SMD water unless another continuum is named, on B3LYP-D4's structures, which a learned potential proposed, and with B3LYP-D4's vibrations. Any CCSD(T) is Psi4 1.11's DLPNO, with MP2's correction to the basis limit and ωB97M-V's solvation. The separate reactants are the cluster alone, and the etchant with its waters, each at 1 mol/L but for water, which is pure.", "Against eight measured equilibria, ωB97M-V's net reactions are 28 kJ/mol (109%) too favourable for the four in which HF replaces a borate's OH, and 6 (47%) off on average for the rest."], "members": [{"member": "Si(OSiH₃)₂(CH₃)–OSiH₃", "ωB97M-V": 27.1, "PBE0-D3(BJ)": 31.3, "r²SCAN-D4": 25.3, "LC-ωPBE-D3(BJ)": 33.8, "CCSD(T)": 28.0, "ωB97M-V in C-PCM": 27.6}, {"member": "Si(CH₃)₃–OSiH₃", "ωB97M-V": 20.1, "PBE0-D3(BJ)": 22.4, "r²SCAN-D4": 17.8, "LC-ωPBE-D3(BJ)": 24.7, "CCSD(T)": 21.1, "ωB97M-V in C-PCM": 21.1}], "agreement": {"margin": 4.0, "all methods": {"on_each_member's_sign": {"agree": 2, "disagree": 0}, "on_each_pair's_order": {"agree": 1, "disagree": 0}}, "PBE0-D3(BJ) against ωB97M-V": {"on_each_member's_sign": {"agree": 2, "disagree": 0}, "on_each_pair's_order": {"agree": 1, "disagree": 0}, "mean_difference": 3.25, "mean_absolute_difference_as_percent_of_the_mean_size": 13.8, "mean_absolute_difference_in_changes_between_members_as_percent_of_their_mean_size": 27.1}, "r²SCAN-D4 against ωB97M-V": {"on_each_member's_sign": {"agree": 2, "disagree": 0}, "on_each_pair's_order": {"agree": 1, "disagree": 0}, "mean_difference": -2.05, "mean_absolute_difference_as_percent_of_the_mean_size": 8.7, "mean_absolute_difference_in_changes_between_members_as_percent_of_their_mean_size": 7.1}, "LC-ωPBE-D3(BJ) against ωB97M-V": {"on_each_member's_sign": {"agree": 2, "disagree": 0}, "on_each_pair's_order": {"agree": 1, "disagree": 0}, "mean_difference": 5.65, "mean_absolute_difference_as_percent_of_the_mean_size": 23.9, "mean_absolute_difference_in_changes_between_members_as_percent_of_their_mean_size": 30.0}, "CCSD(T) against ωB97M-V": {"on_each_member's_sign": {"agree": 2, "disagree": 0}, "on_each_pair's_order": {"agree": 1, "disagree": 0}, "mean_difference": 0.95, "mean_absolute_difference_as_percent_of_the_mean_size": 4.0, "mean_absolute_difference_in_changes_between_members_as_percent_of_their_mean_size": 1.4}, "ωB97M-V in C-PCM against ωB97M-V": {"on_each_member's_sign": {"agree": 2, "disagree": 0}, "on_each_pair's_order": {"agree": 1, "disagree": 0}, "mean_difference": 0.75, "mean_absolute_difference_as_percent_of_the_mean_size": 3.2, "mean_absolute_difference_in_changes_between_members_as_percent_of_their_mean_size": 7.1}}}]}